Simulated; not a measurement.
{"formula": "SrCaZn3", "space_group": "Cmcm", "property": "plasma frequency and Fermi velocity", "method": {"name": "r²SCAN", "program": "The DFT code and BoltzTraP2 26.3.1", "known_error": "In our tests on 28 metals, its plasma frequencies missed the measured ones by 13% in the median and were mostly too high, most of all in the magnets Fe and FeSn, at 1.7 and 2.6 times the measured."}, "notes": ["BoltzTraP2 interpolated the bands from 440 irreducible k-points. The sums over the Fermi surface are at 300 K, without spin–orbit coupling. The plasma frequency is Drude's, unscreened. All electrons are taken to have one mean free path λ, which isn't calculated. Correlations that make electrons heavier are left out."], "structure": {"cell": {"a": 4.232, "b": 26.843, "c": 4.489}, "sites": [["Sr", "4c", 0, 0.072, 0.25], ["Ca", "4c", 0, 0.794, 0.25], ["Zn", "4c", 0, 0.3786, 0.25], ["Zn", "4c", 0, 0.4755, 0.25], ["Zn", "4c", 0, 0.6705, 0.25]], "relaxed_in": "r²SCAN", "starting_structure": "a calculated one from the Alexandria database"}, "values": {"plasma_frequency_eV": 4.41, "rms_fermi_velocity_1e5_m_per_s": 5.12, "resistivity_times_mean_free_path_1e-16_ohm_m2": 14.6, "lowest_plasma_frequency_eV": 3.65, "highest_plasma_frequency_eV": 5.03, "resistivity_times_mean_free_path_along_best_axis_1e-16_ohm_m2": 11.5, "resistivity_times_mean_free_path_along_worst_axis_1e-16_ohm_m2": 21.3}, "ground_state": {"method": "r²SCAN", "program": "dft", "energy_above_hull_meV_per_atom": 25, "magnetic_order": "none"}, "notes_on_the_results": {"notes": ["The plasma frequency is 5.03 eV along c, 4.44 along a and 3.65 along b, with a root mean square of 4.41. On their own k-mesh, these sums have 0.72 states per eV and atom at the Fermi level.", "The resistivity times λ is 11.5 × 10⁻¹⁶ Ω m² along c, 14.0 along a and 21.3 along b, with a harmonic mean of 14.6."]}, "run_times": {"this_property": ["r²SCAN single point with band energies, 5 runs (10 atoms, 243 k-points): from 10 s (bands at 162 k-points) to 21 s (bands at 320 k-points) on 16 vCPUs (AMD EPYC), summing to 79 s.", "BoltzTraP2, band interpolation and Boltzmann transport, 3 runs (10 atoms, 11 bands): from 6 s (85 irreducible k-points) to 8 s (440 irreducible k-points) on 4 vCPUs (AMD EPYC), summing to 20 s.", "Together these used 22 vCPU-minutes."]}}